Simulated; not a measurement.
{"material": "amorphous Ni₅₀B₄₀Mo₁₀", "nominal_atomic_percent": {"B": 40.0, "Mo": 10.0, "Ni": 50.0}, "how_its_cells_were_made": "The learned potential PET-MAD-S 1.6 cooled 6 melts of about 100 atoms (starting temperature 2700 to 3000 K) at 74 to 84 K/ps, with its pressure corrected to DFT's, to 45% of their starting temperature, and then to 300 K in a few ps. VASP, in r²SCAN at one k-point, without spin, then relaxed each glass's atoms and volume at 0 K. So fast a quench leaves more disorder than a real glass has, and the composition may really crystallise or unmix.", "cell": "Number 5 of 6. One cell's values scatter about the glass's.", "atoms_in_the_cell": {"B": 40, "Mo": 10, "Ni": 50}, "structure": {"method": "A learned potential's quench, relaxed in r²SCAN by VASP.", "cubic_cell_side_angstrom": 9.704, "positions_angstrom": {"B": [[5.23, 3.81, 9.21], [8.91, 7.17, 6.59], [1.44, 2.96, 8.08], [2.55, 8.56, 9.48], [3.94, 9.52, 2.84], [0.32, 4.46, 4.33], [0.46, 1.13, 4.61], [2.81, 8.57, 3.78], [0.27, 8.72, 6.84], [7.98, 6.27, 2.14], [4.45, 2.74, 5.37], [4.95, 8.03, 6.0], [8.56, 9.27, 2.79], [4.22, 5.56, 2.02], [5.87, 1.78, 1.79], [5.21, 7.21, 1.54], [1.22, 8.76, 1.0], [1.84, 2.32, 2.26], [3.7, 6.14, 3.63], [7.22, 4.54, 1.97], [2.96, 2.51, 0.91], [5.4, 2.4, 3.95], [7.14, 3.35, 6.66], [8.75, 1.24, 3.38], [3.26, 4.08, 5.7], [0.13, 5.59, 7.13], [6.36, 5.13, 6.48], [8.91, 2.37, 0.66], [2.03, 1.18, 5.4], [1.93, 7.03, 3.77], [4.1, 7.05, 7.27], [1.15, 5.09, 0.9], [8.68, 7.5, 3.32], [7.08, 9.29, 9.6], [7.87, 1.48, 7.0], [6.94, 7.68, 9.01], [2.93, 7.01, 8.62], [4.34, 1.33, 7.83], [6.09, 9.14, 5.2], [4.14, 0.1, 9.2]], "Mo": [[4.07, 0.46, 5.08], [3.07, 9.1, 7.34], [8.68, 8.04, 0.85], [3.04, 7.45, 1.8], [8.89, 3.38, 8.14], [8.72, 2.68, 5.14], [8.38, 9.31, 5.08], [0.46, 1.26, 6.92], [5.95, 9.47, 7.49], [7.1, 7.04, 5.07]], "Ni": [[4.7, 1.91, 0.17], [2.0, 0.72, 3.4], [0.59, 5.96, 2.56], [8.85, 4.81, 0.77], [1.13, 4.9, 8.65], [5.22, 3.88, 1.59], [8.26, 5.04, 3.67], [3.01, 7.37, 5.45], [6.36, 1.59, 5.63], [1.37, 9.02, 5.25], [4.72, 7.86, 9.23], [7.1, 3.03, 0.5], [1.24, 7.15, 7.35], [5.94, 5.79, 3.02], [3.98, 1.89, 2.62], [4.25, 5.59, 0.01], [0.15, 6.7, 4.89], [6.65, 6.16, 0.62], [0.75, 8.42, 2.9], [4.83, 7.9, 3.85], [5.23, 9.44, 1.25], [6.37, 3.98, 4.88], [1.03, 4.02, 6.34], [4.16, 4.09, 3.85], [6.04, 0.5, 3.43], [1.05, 3.04, 0.46], [2.79, 0.36, 1.17], [2.13, 5.25, 4.54], [2.61, 4.29, 1.93], [0.28, 0.83, 1.56], [6.25, 2.23, 8.06], [6.83, 8.05, 2.61], [4.77, 5.83, 5.49], [1.81, 2.9, 4.29], [2.42, 1.37, 8.83], [6.07, 6.82, 7.44], [8.32, 5.06, 6.11], [1.13, 6.93, 0.08], [7.21, 2.73, 2.97], [8.29, 8.65, 7.82], [6.75, 4.68, 8.36], [3.23, 3.62, 8.95], [8.31, 1.04, 8.96], [0.73, 9.23, 8.8], [4.87, 3.88, 7.03], [2.95, 5.44, 7.21], [7.55, 0.72, 1.49], [8.54, 6.32, 8.49], [2.95, 2.33, 6.7], [9.66, 3.1, 2.64]]}}, "density": {"method": "The volume that VASP's r²SCAN gave after the learned potential's quench.", "known_error": "Against 31 measured amorphous metals it was 3% high on average, and its root-mean-square error in a change was 9%.", "g_per_cm3": 7.86}, "resistivity": {"method": "Calculated by the Kubo–Greenwood formula, in r²SCAN without spin, by our plane-wave PAW DFT code, at 500 eV on a shifted 3×3×3 mesh. The formula's delta function is broadened to a half-width of 0.1 eV at 1/e of its height. The conductivity is averaged over the axes. The structure is VASP's relaxed one, with no thermal motion, so the temperature enters only by the Fermi function. Spin–orbit coupling, localisation beyond the cell, and a real sample's impurities, voids and surfaces are left out.", "known_error": "It narrowly missed our bar on 93 measured amorphous metals with under 40% of Mn, Fe and Co. It was about 10% low on average, and the root-mean-square error of the logarithm was 26% (32% among films), against 53% for one constant. By a split made afterwards, the 71 that are based on transition metals give 21% against 28%, with 83% of clearly different pairs in the right order, where our bar is 85%. All ten that measure over 300 µΩ cm came out at 0.4 to 0.7 of that. Only one of the 93 held nitrogen, and none was a boride or phosphide of an early transition metal.", "at_300_k_microohm_cm": 183.0, "at_other_broadenings_microohm_cm": {"0.05 eV": 187.0, "0.2 eV": 173.0, "0.4 eV": 169.0}, "notes_on_the_results": {"cautions": ["Among the checked alloys that were calculated at 100 to 200 µΩ cm, one constant did as well as this method (22%), so a small difference from another such alloy may not be real."]}}, "density_of_states": {"method": "Our sums over the same levels, in r²SCAN without spin, by our plane-wave PAW DFT code, each broadened by exp(−x²/s²) with s = 0.15 eV, and counting both spins.", "known_error": "It wasn't checked against measurements. A measured Sommerfeld coefficient is larger than the bare one, by the electrons' coupling to vibrations and spins.", "at_the_fermi_level_per_ev_and_atom": 0.47}, "run_times": ["r²SCAN ground state and Kubo–Greenwood sums in our DFT code (100 atoms): 107 s on 16 vCPUs (AMD EPYC)."]}